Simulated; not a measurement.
{"formula": "LiPa2PuS4", "space_group": "P2/m", "property": "band gap", "method": {"name": "HSE06, without phonons or spin–orbit coupling", "program": "dft", "known_error": "In our tests HSE06 left no gap in two magnets that are measured to have one of about 1 eV or more."}, "notes": ["The calculation keeps the crystal's symmetry, so it could miss a gap that needs orbitals or charges to order, or atoms to pair.", "The remaining notes are on the crystal's structure and ground state.", "Few compounds of Pa have been made, so a missing competing phase is likelier than usual.", "A partly filled 5f shell has several states in r²SCAN, and a calculation can end in one that is up to 0.1 eV per atom above the lowest, with another gap and another ranking of the magnetic orders. In our tests, r²SCAN's volumes for metals with moments on uranium, plutonium or americium ran from 6% too small to 15% too large.", "DFT can miss strong correlation in the 5f bands of protactinium and plutonium, so the real states at the Fermi level may be quite different.", "r²SCAN can give a metal moments that are too large, or that the real one lacks, and can choose the wrong order."], "caution": "The crystal's structure or ground state is in some doubt; see the notes after the results.", "structure": {"cell": {"a": 6.59, "b": 3.791, "c": 7.061, "beta": 107.92}, "sites": [["Li", "1a", 0, 0, 0], ["Pa", "1f", 0, 0.5, 0.5], ["Pa", "1g", 0.5, 0, 0.5], ["Pu", "1e", 0.5, 0.5, 0], ["S", "2m", 0.2432, 0, 0.7585], ["S", "2n", 0.2377, 0.5, 0.2387]], "relaxed_in": "r²SCAN", "starting_structure": "a calculated one from the Alexandria database"}, "values": {"band_gap_eV": 0.0}, "ground_state": {"method": "r²SCAN", "program": "dft", "energy_above_hull_meV_per_atom": 39, "band_gap_eV": 0.0, "band_gap_with_spin_orbit_eV": 0.0, "magnetic_order": "ferrimagnetic"}, "notes_on_the_results": {"notes": ["It isn't counted as a half-metal in HSE06: the minority spin has a gap of 0.36 eV, but the Fermi level lies at or beyond its lower edge.", "The remaining notes are on the crystal's structure and ground state.", "The ground state's moments on protactinium and plutonium are the spins alone, without the orbital moments that spin–orbit coupling brings. The real moments on protactinium and plutonium, and their order, may be quite different, and in many such metals they vanish."]}, "run_times": {"this_property": ["HSE06 single point with band energies, 3 runs (8 atoms, 96 k-points, bands at 11 k-points, spin-polarised): 36 to 56 min each on 16 vCPUs (Intel Xeon), summing to 2.2 h.", "PBEsol+U single point, 3 runs (8 atoms, 16 k-points, spin-polarised): 12 to 61 s each on 4 vCPUs (Intel Xeon), summing to 97 s.", "PBEsol+U search for the lowest filling of the orbitals (8 atoms, 16 k-points, spin-polarised, light settings): 1.7 min on 4 vCPUs (Intel Xeon).", "HSE06 single point with band energies, with its SCF unconverged, 2 runs (8 atoms, 96 k-points, bands at 11 k-points, spin-polarised): 2.9 to 3.1 min each on 16 vCPUs (Intel Xeon).", "Together these used 38 vCPU-hours."]}}